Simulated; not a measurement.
{"formula": "Y4InC2S", "space_group": "P-6m2", "property": "orbital make-up of the electronic states", "method": {"name": "r²SCAN, with Löwdin's projections of the states", "program": "our DFT code", "known_error": "In our tests on 61 crystals, our DFT code and VASP agreed within 0.05 eV on a centre and 1 point on a share nine times in ten, but another choice of orbitals often changes a share by 10 to 60% of itself, and typically moves a centre by 0.1 eV, or by 0.3 for an early metal's d and 0.7 for a metal's p."}, "notes": ["Our DFT code projects the states on free atoms' orbitals, made orthogonal by Löwdin's method, and our own script averages over energy, so counts and shares are approximate.", "A shell's centre is the mean energy of the middle 80% of its filled states, over all its element's atoms, and its marks are the means around their 10% and 90% points. Its count includes its share of the bonds, so a formally empty shell has one too.", "Energies are from the Fermi level, and states are counted down to −17 eV. A shell may have gaps between its marks, so its centre is a mean and needn't be a level. Weight in a distant band can pull a mark far out, and the centre too.", "Densities of states are of both spins, and are converged to about 5%, except beside narrow peaks and in dips. Those at the Fermi level are averaged over about 0.1 eV, so beside a steep edge they take in its tail.", "The rest of the states lies in shells that aren't named, such as most elements' outer s, or in no orbital, as between the atoms. Most metals' empty p shells aren't projected on, so their neighbours' counts and shares take in part of that weight.", "The d shell of Y is wide enough to take in part of the neighbours' states, so its weight in the filled states and at the Fermi level can be too high.", "These states are calculated without spin–orbit coupling, which would split In 5p."], "values": {"filled_shells": {"Y 4d": {"electrons_per_atom": 1.8, "centre_eV": null, "lower_mark_eV": null, "upper_mark_eV": -0.5}, "In 5s": {"electrons_per_atom": 1.3, "centre_eV": -4.66, "lower_mark_eV": -6.4, "upper_mark_eV": -2.3}, "In 5p": {"electrons_per_atom": 2.2, "centre_eV": -1.15, "lower_mark_eV": -4.8, "upper_mark_eV": -0.1}, "C 2p": {"electrons_per_atom": 3.4, "centre_eV": -1.39, "lower_mark_eV": -2.3, "upper_mark_eV": -0.8}, "S 3p": {"electrons_per_atom": 4.8, "centre_eV": -3.76, "lower_mark_eV": -4.8, "upper_mark_eV": -2.3}}, "states_at_the_fermi_level_per_eV_per_atom": null, "mean_states_per_eV_per_atom_in_ranges_from_the_fermi_level": {"−1.5 to 0 eV": 0.85, "−0.3 to 0 eV": 0.62, "0 to 0.3 eV": 0.15, "0 to 1.5 eV": 0.3}, "shares_at_the_fermi_level_percent": {"In 5p": 46, "Y 4d": 42, "C 2p": 4, "In 5s": 2, "the rest": 6}, "states_at_the_fermi_level_per_eV_per_atom_of_its_element": null}, "structure": {"cell": {"a": 3.666, "c": 14.577}, "sites": [["Y", "2g", 0, 0, 0.3703], ["Y", "2h", "1/3", "2/3", 0.1857], ["In", "1a", 0, 0, 0], ["C", "2i", "2/3", "1/3", 0.2773], ["S", "1d", "1/3", "2/3", 0.5]], "relaxed_in": "r²SCAN", "starting_structure": "a calculated one from the Open Quantum Materials Database"}, "ground_state": {"method": "r²SCAN", "program": "our DFT code", "energy_above_hull_meV_per_atom": 65, "magnetic_order": "none"}, "notes_on_the_results": {"notes": ["Part of Y 4d lies far down, among the s bands, which pull its lower mark down to −8.4 eV, and can pull its centre too, which comes out at −2.50 eV, so neither is given as a value.", "No value is given for the states at the Fermi level, since the states vary too steeply with energy there for an average to describe them.", "Within 1.5 eV of the Fermi level the density of states, per eV and atom and averaged over about 0.1 eV, is highest (1.74) at −1.05 eV. It stays above half of that from −1.48 to −0.88 eV. Within 1.5 eV of the Fermi level it is lowest (0.14) at +0.15 eV."]}, "run_times": {"this_property": ["Our DFT code, r²SCAN single point with density of states (8 atoms, 363 k-points, 2,205-point k-mesh for the density of states): 15 s on 16 vCPUs (AMD EPYC)."]}}